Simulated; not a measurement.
{"formula": "NaSbP2S6", "space_group": "P2_1", "property": "refractive index and optical absorption", "method": {"name": "r²SCAN by independent particles, moved to HSE06's gap, without excitons, local fields, phonons or spin–orbit coupling", "program": "dft", "known_error": "In our tests on 54 crystals with direct gaps over 1.2 eV, it missed the refractive index measured below the gap by 3% on average, while Abbe numbers were about a quarter too high, and absorption near the edge was often only half the measured."}, "notes": ["If p, d or f levels of Sb form a band edge, spin–orbit coupling mixes them, which can brighten a weak or forbidden transition, though not one that parity forbids.", "The onsets share the error of HSE06's gap. In our tests on 150 semiconductors to which it gave 1 to 4 eV, HSE06 missed the measured gap by 0.3 eV on average, and was up to about 1 eV too narrow in ionic ones.", "Coordinates of k are in the reciprocal axes of the conventional cell.", "The remaining notes are on the crystal's structure and ground state.", "The gap in r²SCAN is typically 20 to 30% too narrow, by our tests.", "With spin–orbit coupling a gap in r²SCAN is usually too narrow, so it needn't be nearer the real one than the gap without."], "caution": "Some of these results are doubtful; see the notes after them.", "structure": {"cell": {"a": 6.549, "b": 7.71, "c": 9.41, "beta": 92.62}, "sites": [["Na", "2a", 0.1883, 0, 0.0081], ["Sb", "2a", 0.3212, 0.7017, 0.4801], ["P", "2a", 0.1911, 0.2905, 0.3151], ["P", "2a", 0.3149, 0.5007, 0.1788], ["S", "2a", 0.0685, 0.7016, 0.7748], ["S", "2a", 0.1027, 0.6887, 0.1935], ["S", "2a", 0.159, 0.4057, 0.5131], ["S", "2a", 0.3765, 0.3974, -0.0047], ["S", "2a", 0.4083, 0.0976, 0.3245], ["S", "2a", 0.4341, 0.0771, 0.6943]], "relaxed_in": "r²SCAN", "starting_structure": "a calculated one from the Materials Project"}, "values": {"refractive_index_at_long_wavelengths": 2.46, "electronic_permittivity": 6.04, "refractive_index_at_589_nm": 2.63, "refractive_index_at_589_nm_by_polarisation": {"along b": 2.55, "at 27° from a": 2.57, "at 30° from c": 2.76}, "birefringence_at_long_wavelengths": 0.17, "birefringence_at_589_nm": 0.208, "abbe_number": 11, "onset_of_direct_absorption_at_1_per_μm_eV": 3.25, "onset_above_band_gap_eV": 0.21, "onset_of_direct_absorption_at_10_per_μm_eV": 3.5, "direct_absorption_at_589_nm_per_μm": 0, "efficiency_of_an_ideal_solar_cell_0.5_μm_thick_by_direct_absorption_percent": 2.5}, "ground_state": {"method": "r²SCAN", "program": "dft", "energy_above_hull_meV_per_atom": 5, "magnetic_order": "none"}, "notes_on_the_results": {"notes": ["Every transition is moved up by 0.60 eV, which makes the least direct gap 3.10 eV, as in HSE06. The band gap in HSE06 is 3.04 eV, and without phonons nothing is absorbed between the two.", "The transition across r²SCAN's least direct gap, at a point near k = (0.43, 0, 0), is weak: its Kane energy 2|p|²/m is 0.02 eV, as a mean over polarisations. The first transition at that point whose mean Kane energy is 1 eV or more lies 1.28 eV higher.", "The polarisations' onsets lie close together: their spread, from where one reaches 1 per μm to where all do, is 0.05 eV.", "Up to 10 eV, the mean ε₂, smoothed, has peaks of 8.4 at 4.9 eV, 8.3 at 5.9 eV and 6.8 at 8.6 eV.", "Sunlight (AM1.5G) offers 1.6 mA/cm² above the band gap of 3.04 eV, of which a film 500 nm thick on a mirror, with no reflection at its front, absorbs 1.0 by direct transitions. With only the radiative loss of a perfect absorber with that gap, a film's efficiency would be 2.5%.", "Spin–orbit coupling, which is left out, narrows the least direct gap by 0.10 eV, and may move the onsets by as much.", "The remaining notes are on the crystal's structure and ground state.", "The crystal lies 5 meV per atom above another structure of this formula, one from the Materials Project in space group P2_1/c."]}, "run_times": {"this_property": ["HSE06 single point with band energies (20 atoms, 24 k-points, bands at 6 k-points): 45 s on 16 vCPUs (AMD EPYC).", "r²SCAN single point with independent-particle optics, 2 runs (20 atoms, 36 k-points): 51 s (1 k-point for the optics, 35 empty bands) and 15 min (88 empty bands) on 4 vCPUs (AMD EPYC).", "Together these used 74 vCPU-minutes."]}}